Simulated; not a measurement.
{"series": "Ti(CH3)Cl3* → Ti(CH3)Cl2* + Cl*, on the clean faces of conductors", "what_changes": "the face", "about": "These values are gathered from the members' own records, and the series may have further members that aren't given here. A pair of members is compared in the methods that have both. The methods disagree on it if two put it in opposite orders, each by more than any stated margin, and it's otherwise too close to tell if one is within that margin. Signs are counted likewise. A percentage is null where the mean size is within the margin. Agreement between methods doesn't show that they're right.", "quantities": [{"quantity": "the reaction's energy, in eV", "methods_and_checks": ["Plane-wave PAW DFT. rev-vdW-DF2 made the structures and vibrations, from starts that learned potentials proposed, and r²SCAN+rVV10, optB88-vdW and RPBE are single points on those structures. optB88-vdW is close kin to rev-vdW-DF2, so their agreement shows little, and RPBE has no dispersion, so it binds large fragments too weakly. A star marks what is adsorbed. Each fragment is alone in its cell on a clean face, where a film that grows is crowded and rough. Energies are electronic, with no zero-point energy unless they say so. Against 9 binding energies of H, O and small molecules on Ru, Rh and Ir, derived from measurements, the mean absolute error was 0.33 eV (29% of the mean size) in rev-vdW-DF2, 0.49 (43%) in r²SCAN+rVV10, 0.33 (29%) in optB88-vdW and 0.29 (25%) in RPBE. In rev-vdW-DF2, all of them were too strong. RPBE's error is mostly that of NH₃ and two alkanes, which it binds too weakly or not at all. In rev-vdW-DF2, 7 differences between them of over 0.2 eV (0.61 on average) were 25% off, and 100% had the right sign. So rev-vdW-DF2 missed our pass mark (0.2 eV and 25%, with differences under 50% off and 85% right in sign). Trends between faces are barely tested. No measured case had a halogen, a precursor or a large ligand, or was on Mo or a compound. In all 26 whole reactions that were checked against tabulated enthalpies (of metal halides, carbonyls and RuO₄), all four methods put the way from the gaseous precursor to the film too far uphill, by a mean 1.6 to 1.9 eV a molecule (47% to 57% of the mean size). Their spread doesn't show this error, and how it's shared among the steps is unknown."], "members": [{"member": "Al₃Ti(110)", "note": "Ti(CH3)Cl2* has a moment in r²SCAN+rVV10 that differs from rev-vdW-DF2's by over 2 μB, so that energy may include the slab's own magnetism.", "rev-vdW-DF2": 0.4, "r²SCAN+rVV10": 0.3, "optB88-vdW": 0.39, "RPBE": 0.23}, {"member": "C49-TiSi₂(021)", "note": "Ti(CH3)Cl3* is taken as it lands from the gas, with no full bond from its Ti to the slab. A form with one may be much lower, and may be the one in which it lands on another face. Ti(CH3)Cl2* moves an atom of the slab by 1.48 Å, so it doesn't simply lie on the face as that was cut.", "rev-vdW-DF2": -1.47, "r²SCAN+rVV10": -1.61, "optB88-vdW": -1.28, "RPBE": -0.46}, {"member": "C54-TiSi₂(111)", "rev-vdW-DF2": 0.23, "r²SCAN+rVV10": 0.28, "optB88-vdW": 0.36, "RPBE": 0.51}, {"member": "C54-TiSi₂(131)", "rev-vdW-DF2": -0.88, "r²SCAN+rVV10": -1.0, "optB88-vdW": -0.95, "RPBE": -1.19}, {"member": "TiN(100)", "rev-vdW-DF2": 0.88, "r²SCAN+rVV10": 0.93, "optB88-vdW": 0.86, "RPBE": 0.6}, {"member": "Ti₅Si₃(0001)", "note": "Ti(CH3)Cl3* has no spin in r²SCAN+rVV10, which would make the slab a stronger magnet. Its energy includes rev-vdW-DF2's change with spin less the clean slab's, of -0.03 eV. Ti(CH3)Cl3* had the program's warning on its electronic state: unconfirmed state. Ti(CH3)Cl2* has no spin in r²SCAN+rVV10, which would make the slab a stronger magnet. Its energy includes rev-vdW-DF2's change with spin less the clean slab's, of -0.03 eV. Ti(CH3)Cl2* had the program's warning on its electronic state: unconfirmed state. Cl* has no spin in r²SCAN+rVV10, which would make the slab a stronger magnet. Its energy includes rev-vdW-DF2's change with spin less the clean slab's, of -0.03 eV. Cl* had the program's warning on its electronic state: unconfirmed state.", "rev-vdW-DF2": -1.91, "r²SCAN+rVV10": -1.98, "optB88-vdW": -1.83, "RPBE": -1.64}, {"member": "γ-TiAl(110)", "note": "Ti(CH3)Cl2* has a moment, but r²SCAN+rVV10 would make the whole slab a magnet. So that method ran without spin, and its energy includes rev-vdW-DF2's change with spin, of -0.01 eV. Ti(CH3)Cl2* has a moment in RPBE that differs from rev-vdW-DF2's by over 2 μB, so that energy may include the slab's own magnetism.", "rev-vdW-DF2": 0.48, "r²SCAN+rVV10": 0.57, "optB88-vdW": 0.48, "RPBE": 0.33}], "agreement": {"margin": 0.05, "all methods but RPBE": {"on_each_member's_sign": {"agree": 7, "disagree": 0}, "on_each_pair's_order": {"agree": 20, "disagree": 0, "too_close_to_tell": 1}}, "all methods": {"on_each_member's_sign": {"agree": 7, "disagree": 0}, "on_each_pair's_order": {"agree": 18, "disagree": 3}}, "r²SCAN+rVV10 against rev-vdW-DF2": {"on_each_member's_sign": {"agree": 7, "disagree": 0}, "on_each_pair's_order": {"agree": 20, "disagree": 0, "too_close_to_tell": 1}, "mean_difference": -0.0343, "mean_absolute_difference_as_percent_of_the_mean_size": 9.9, "mean_absolute_difference_in_changes_between_members_as_percent_of_their_mean_size": 8.7}, "optB88-vdW against rev-vdW-DF2": {"on_each_member's_sign": {"agree": 7, "disagree": 0}, "on_each_pair's_order": {"agree": 20, "disagree": 0, "too_close_to_tell": 1}, "mean_difference": 0.0429, "mean_absolute_difference_as_percent_of_the_mean_size": 8.0, "mean_absolute_difference_in_changes_between_members_as_percent_of_their_mean_size": 8.6}, "RPBE against rev-vdW-DF2": {"on_each_member's_sign": {"agree": 7, "disagree": 0}, "on_each_pair's_order": {"agree": 18, "disagree": 3}, "mean_difference": 0.0929, "mean_absolute_difference_as_percent_of_the_mean_size": 39.5, "mean_absolute_difference_in_changes_between_members_as_percent_of_their_mean_size": 40.7}}}, {"quantity": "the barrier, as the rise from the reactants to the highest of them, the top and the products, in eV", "methods_and_checks": ["Plane-wave PAW DFT. rev-vdW-DF2 made the structures and vibrations, from starts that learned potentials proposed, and r²SCAN+rVV10, optB88-vdW and RPBE are single points on those structures. optB88-vdW is close kin to rev-vdW-DF2, so their agreement shows little, and RPBE has no dispersion, so it binds large fragments too weakly. A star marks what is adsorbed. Each fragment is alone in its cell on a clean face, where a film that grows is crowded and rough. Energies are electronic, with no zero-point energy unless they say so. Against 15 barriers of small molecules on Ru, Rh, Ir and NiAl, derived from measurements (three are those of functionals that match molecular beams, one of them RPBE), the mean absolute error was 0.41 eV (46% of the mean size) in rev-vdW-DF2, 0.50 (55%) in r²SCAN+rVV10, 0.35 (39%) in optB88-vdW and 0.16 (18%) in RPBE. On average rev-vdW-DF2 put the 7 from the gas 0.56 eV (77%) too low, the 5 splittings on the surface 0.29 eV (31%) too low and the 3 recombinations 0.28 eV (22%) too high. In rev-vdW-DF2, 29 differences between them of over 0.2 eV (0.87 on average) were 58% off, and 86% had the right sign. So rev-vdW-DF2 missed our pass mark (0.2 eV and 25%, with differences under 50% off and 85% right in sign). RPBE met it. Trends between faces are barely tested. No measured case had a halogen, a precursor or a large ligand, or was on Mo or a silicide. In all 26 whole reactions that were checked against tabulated enthalpies (of metal halides, carbonyls and RuO₄), all four methods put the way from the gaseous precursor to the film too far uphill, by a mean 1.6 to 1.9 eV a molecule (47% to 57% of the mean size). Their spread doesn't show this error, and how it's shared among the steps is unknown."], "members": [{"member": "Al₃Ti(110)", "note": "Ti(CH3)Cl2* has a moment in r²SCAN+rVV10 that differs from rev-vdW-DF2's by over 2 μB, so that energy may include the slab's own magnetism.", "rev-vdW-DF2": 0.56, "r²SCAN+rVV10": 0.62, "optB88-vdW": 0.54, "RPBE": 0.4}, {"member": "C49-TiSi₂(021)", "note": "The reactants are still whole on both sides of this saddle, so it only changes how they're bound. Ti(CH3)Cl3* is taken as it lands from the gas, with no full bond from its Ti to the slab. A form with one may be much lower, and may be the one in which it lands on another face. Ti(CH3)Cl2* moves an atom of the slab by 1.48 Å, so it doesn't simply lie on the face as that was cut.", "rev-vdW-DF2": 0.13, "r²SCAN+rVV10": 0.14, "optB88-vdW": 0.14, "RPBE": 0.36}, {"member": "C54-TiSi₂(111)", "rev-vdW-DF2": 0.78, "r²SCAN+rVV10": 0.8, "optB88-vdW": 0.8, "RPBE": 0.89}, {"member": "C54-TiSi₂(131)", "note": "On PET-MAD the molecule broke as it landed in 24 of 112 tries, so it probably also has a faster way to split than this one.", "rev-vdW-DF2": 0.18, "r²SCAN+rVV10": 0.13, "optB88-vdW": 0.17, "RPBE": 0.13}, {"member": "TiN(100)", "rev-vdW-DF2": 1.08, "r²SCAN+rVV10": 1.14, "optB88-vdW": 1.06, "RPBE": 0.98}, {"member": "Ti₅Si₃(0001)", "note": "Ti(CH3)Cl3* has no spin in r²SCAN+rVV10, which would make the slab a stronger magnet. Its energy includes rev-vdW-DF2's change with spin less the clean slab's, of -0.03 eV. Ti(CH3)Cl3* had the program's warning on its electronic state: unconfirmed state. Ti(CH3)Cl2* has no spin in r²SCAN+rVV10, which would make the slab a stronger magnet. Its energy includes rev-vdW-DF2's change with spin less the clean slab's, of -0.03 eV. Ti(CH3)Cl2* had the program's warning on its electronic state: unconfirmed state. Cl* has no spin in r²SCAN+rVV10, which would make the slab a stronger magnet. Its energy includes rev-vdW-DF2's change with spin less the clean slab's, of -0.03 eV. Cl* had the program's warning on its electronic state: unconfirmed state. The top has no spin in r²SCAN+rVV10, which would make the slab a stronger magnet. Its energy includes rev-vdW-DF2's change with spin less the clean slab's, of -0.02 eV. The top had the program's warning on its electronic state: changed order, unconfirmed state. On PET-MAD the molecule broke as it landed in 39 of 112 tries, so it probably also has a faster way to split than this one.", "rev-vdW-DF2": 0.13, "r²SCAN+rVV10": 0.13, "optB88-vdW": 0.13, "RPBE": 0.17}, {"member": "γ-TiAl(110)", "note": "Ti(CH3)Cl2* has a moment, but r²SCAN+rVV10 would make the whole slab a magnet. So that method ran without spin, and its energy includes rev-vdW-DF2's change with spin, of -0.01 eV. Ti(CH3)Cl2* has a moment in RPBE that differs from rev-vdW-DF2's by over 2 μB, so that energy may include the slab's own magnetism.", "rev-vdW-DF2": 0.55, "r²SCAN+rVV10": 0.61, "optB88-vdW": 0.54, "RPBE": 0.42}], "agreement": {"margin": 0.05, "all methods but RPBE": {"on_each_member's_sign": {"agree": 7, "disagree": 0}, "on_each_pair's_order": {"agree": 17, "disagree": 0, "too_close_to_tell": 4}}, "all methods": {"on_each_member's_sign": {"agree": 7, "disagree": 0}, "on_each_pair's_order": {"agree": 16, "disagree": 0, "too_close_to_tell": 5}}, "r²SCAN+rVV10 against rev-vdW-DF2": {"on_each_member's_sign": {"agree": 7, "disagree": 0}, "on_each_pair's_order": {"agree": 17, "disagree": 0, "too_close_to_tell": 4}, "mean_difference": 0.0229, "mean_absolute_difference_as_percent_of_the_mean_size": 7.6, "mean_absolute_difference_in_changes_between_members_as_percent_of_their_mean_size": 11.0}, "optB88-vdW against rev-vdW-DF2": {"on_each_member's_sign": {"agree": 7, "disagree": 0}, "on_each_pair's_order": {"agree": 17, "disagree": 0, "too_close_to_tell": 4}, "mean_difference": -0.00429, "mean_absolute_difference_as_percent_of_the_mean_size": 2.6, "mean_absolute_difference_in_changes_between_members_as_percent_of_their_mean_size": 4.2}, "RPBE against rev-vdW-DF2": {"on_each_member's_sign": {"agree": 7, "disagree": 0}, "on_each_pair's_order": {"agree": 16, "disagree": 0, "too_close_to_tell": 5}, "mean_difference": -0.00857, "mean_absolute_difference_as_percent_of_the_mean_size": 24.0, "mean_absolute_difference_in_changes_between_members_as_percent_of_their_mean_size": 39.5}}}]}